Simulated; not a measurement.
{"formula": "Y7PdBr12", "space_group": "R-3", "property": "refractive index and optical absorption", "method": {"name": "r²SCAN+rVV10 by independent particles, moved to HSE06's gap, without excitons, local fields, phonons or spin–orbit coupling", "program": "dft", "known_error": "We have no test on magnets, and in our tests on 54 other crystals with direct gaps over 1.2 eV, it missed the refractive index measured below the gap by 3% on average."}, "notes": ["In a magnet one shift for all transitions is crude, and those within an ion's own shell, which colour many such crystals, are missing.", "The onsets share the error of HSE06's gap. We have no test on such magnets, and in our tests on 44 magnetic insulators of 3d metals HSE06 missed the measured gap by 0.7 eV on average.", "The remaining notes are on the crystal's structure and ground state.", "r²SCAN+rVV10 can choose the wrong magnetic order, or give one to a crystal that really has none."], "caution": "Some of these results are doubtful; see the notes after them.", "structure": {"cell": {"a": 14.602, "c": 9.871}, "sites": [["Y", "3a", 0, 0, 0], ["Y", "18f", 0.0455, 0.1672, 0.3423], ["Pd", "3b", 0, 0, 0.5], ["Br", "18f", 0.0208, 0.5873, 0.161], ["Br", "18f", 0.0509, 0.1849, 0.8449]], "relaxed_in": "r²SCAN+rVV10", "starting_structure": "a guess, made by putting other elements into a known structure and scaling its cell"}, "values": {"refractive_index_at_long_wavelengths": 3.22, "electronic_permittivity": 10.4, "refractive_index_at_589_nm": 1.83, "refractive_index_at_589_nm_by_polarisation": {"across c": 1.8, "along c": 1.93}, "birefringence_at_long_wavelengths": 0.646, "birefringence_at_589_nm": 0.134, "abbe_number": null, "onset_of_direct_absorption_at_1_per_μm_eV": 0.61, "onset_above_band_gap_eV": 0.1, "onset_of_direct_absorption_at_10_per_μm_eV": 0.64, "direct_absorption_at_589_nm_per_μm": 11, "efficiency_of_an_ideal_solar_cell_0.5_μm_thick_by_direct_absorption_percent": 14.5}, "ground_state": {"method": "r²SCAN+rVV10", "program": "dft", "energy_above_hull_meV_per_atom": 23, "magnetic_order": "antiferromagnetic"}, "notes_on_the_results": {"notes": ["Every transition is moved up by 0.28 eV, which makes the least direct gap 0.61 eV, as in HSE06. The band gap in HSE06 is 0.52 eV, and without phonons nothing is absorbed between the two.", "The transition across r²SCAN+rVV10's least direct gap is weak: its Kane energy 2|p|²/m is 0.15 eV, as a mean over polarisations (0.05 across c and 0.34 along c). The first transition at that point whose mean Kane energy is 1 eV or more lies 2.95 eV higher. But absorption is strong just above that gap, so the transition across the least direct gap doesn't describe the edge.", "Up to 8 eV, the mean ε₂, smoothed by 0.1 eV, has 6 peaks, of which the lowest in energy and the most prominent are 8.6 at 0.7 eV, 9.2 at 1.2 eV, 4.3 at 3.8 eV and 5.3 at 6.6 eV.", "Light of 589 nm lies above the direct gap, so the index there is the real part of a complex one, which we haven't tested and which can change fast with the wavelength. The mean index rises by 0.2913 from 656 to 486 nm, for an Abbe number of 2.9, which doesn't count, since the crystal absorbs at or near those wavelengths.", "Sunlight (AM1.5G) offers 66.3 mA/cm² above the band gap of 0.52 eV, of which a film 500 nm thick on a mirror, with no reflection at its front, absorbs 61.8 by direct transitions. With only the radiative loss of a perfect absorber with that gap, a film's efficiency would be 14.5%.", "Where absorption is strong near so narrow a direct gap, a small error in that gap changes the index greatly, even at long wavelengths. So the index, the permittivity and any birefringence may be far off.", "The remaining notes are on the crystal's structure and ground state.", "In r²SCAN+rVV10, a gap as narrow as this crystal's is often half the real one, or less."]}, "run_times": {"this_property": ["HSE06 single point with band energies, 3 runs (40 atoms, 4 k-points, spin-polarised): from 70 s (bands at 4 k-points) to 3.6 min (bands at 19 k-points) on 32 vCPUs (AMD EPYC), summing to 8.2 min.", "PBEsol+U single point (40 atoms, 4 k-points, spin-polarised): 11 s on 4 vCPUs (AMD EPYC).", "HSE06 single point (40 atoms, 4 k-points, spin-polarised): 35 s on 32 vCPUs (AMD EPYC).", "r²SCAN+rVV10 single point with independent-particle optics (40 atoms, 81 k-points, 470 bands, k·p interpolation between the k-points, spin-polarised): 6.5 min on 16 vCPUs (Intel Xeon).", "r²SCAN+rVV10 single point with independent-particle optics (40 atoms, 81 k-points, 1 k-point for the optics, 132 empty bands, spin-polarised): 2.1 min on 16 vCPUs (Intel Xeon).", "Together these used 7.0 vCPU-hours."]}}